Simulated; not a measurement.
{"material": "amorphous SiO₂/largely crystalline HfO₂ with an oxide layer of 75% Te and 25% Ga", "family": "dipole layers between amorphous silica and largely crystalline hafnia", "design": {"dopant": "Ga", "codopant": "Te", "share": 75}, "added_cations_1e14_per_cm2": {"Ga": 1.81, "Te": 5.44}, "method": "Learned potentials made this structure. NEP89 quenched the two films, and PET-MAD relaxed them, and then, with every mass set to 25 u, melted the middle of the stack at 5000 K, held it at 3200 K for 4.5 ps, cooled it to 1400 K in 9 ps and then to 100 K, and relaxed it. r²SCAN at 500 eV (PAW, Γ point, dipole correction) then relaxed it for up to 12 steps, towards 0.12 eV/Å. Atoms tagged 0 stayed where the potentials put them, and those tagged 2 moved as one body. The undoped stacks' and crystalline oxides' values were calculated beforehand in the DFT code, with the same PAW files. A threshold shift is the vacuum step of a blank, which is the same stack with a layer of HfO₂, less this stack's.", "check_against_measurements": "This method missed its check: for six elements, differences between mean shifts were 0.32 V off, where 0.25 was allowed and predicting no change gives 0.44. That supports a large change's direction, and not its size. The other quantities are unchecked. No measured shift was compared for Ga. No measured shift was compared for Te.", "limits": "There is no silicon channel, gate metal or fixed charge, and the layer was put at the interface by hand. The potentials have no explicit long-range electrostatics. PET-MAD's energies favour large dipoles more than r²SCAN's do, so it probably exaggerates differences between layers. The slab's free faces can set its gap. The melt's height is fixed by an assumed volume for each oxide, which the added thickness mostly repeats.", "note": "This is one small glass. Its step scatters from glass to glass by 0.6 to 1.2 V, depending on the layer, so only the mean of many is a prediction. A state's shares are as the DFT code divides it among the atoms, and another division would give other shares.", "zero_of_the_shifts": "The blank only adds HfO₂ to HfO₂, which should shift nothing, yet its vacuum step lies 0.26 ± 0.05 V from that of the stack with no layer, for an unknown cause. So the zero of these shifts is unsure by about that much, and those from the blank were mostly more negative than the measured ones.", "threshold_shift_of_all_cells_V": {"mean": -0.64, "standard_error": 0.068, "cells": 127, "mean_from_the_stack_with_no_layer": -0.374}, "r2SCAN": {"vacuum_step_hafnia_less_silica_eV": -1.813, "slab_gap_eV": 3.626, "highest_filled_state_shares": {"O": 0.82, "Si": 0.0, "Hf": 0.01, "Te": 0.17, "Ga": 0.0}, "lowest_empty_state_shares": {"O": 0.44, "Si": 0.01, "Hf": 0.03, "Te": 0.5, "Ga": 0.02}, "threshold_shift_V": 0.711, "largest_force_left_eV_per_angstrom": 0.084, "dopants": {"Ga": {"effective_coordination_number": 4.38, "oxygen_bond_angstrom": 1.896, "share_of_its_oxygens_on_Si": 0.38, "share_of_its_oxygens_on_Hf": 0.38}, "Te": {"effective_coordination_number": 3.14, "oxygen_bond_angstrom": 1.913, "share_of_its_oxygens_on_Si": 0.29, "share_of_its_oxygens_on_Hf": 0.29}}, "Si_O_Si_bridges": 44, "oxygens_on_one_Si": 8, "O_O_bonds": 0}, "structure_from_the_learned_potentials": {"cell_angstrom": [10.5, 10.5, 30.0], "elements": "O Si O Si O O Si Si O Si O Si O O O O Si O O O O Si Si O O O Si O O O O O Si O O O O Si O O O O Si O O Si Si Si O O O Si O O Si O O O O O O Si Si O O O O O Si Si Si Si O O O O O Hf O Hf O Hf O O O O Hf O O O Hf O O O Hf Hf O O O O O Hf O O O Hf O O O O O Hf Hf Hf Hf Hf Hf O O Hf O O O O Hf Hf O Hf O O Hf O Hf O O O O Hf Hf Hf O O O O O O Te O Ga O O O O O Te O O Ga O O O Te Te Te O Te O", "tags": "11000111100000111010100001100110101010001001010000001100100111111111110012121112111122121221121111122122122212211212212221221212222211112212121111111111111111111111111", "positions_angstrom": [[3.364, 1.01, 13.22], [8.878, 0.245, 12.995], [5.775, 4.204, 5.695], [0.482, 7.724, 6.338], [7.397, 4.171, 7.705], [2.797, 3.776, 10.13], [6.8, 1.085, 10.861], [2.811, 2.37, 13.907], [6.142, 4.506, 13.281], [7.151, 4.893, 6.258], [1.87, 5.605, 8.574], [2.647, 4.184, 8.584], [4.549, 8.046, 6.596], [10.038, 4.964, 7.57], [6.901, 2.351, 9.812], [6.478, 5.44, 10.818], [6.196, 6.791, 10.004], [0.224, 9.252, 5.794], [7.572, 7.663, 9.858], [6.677, 8.81, 7.709], [2.111, 4.005, 16.965], [1.114, 0.074, 6.247], [10.056, 5.0, 5.939], [2.691, 8.866, 8.499], [0.391, 0.531, 7.615], [0.312, 3.829, 11.23], [1.792, 3.194, 11.244], [0.072, 7.45, 7.914], [1.223, 1.496, 5.465], [10.119, 5.99, 10.073], [1.623, 1.636, 10.951], [8.544, 4.627, 5.434], [2.446, 9.167, 10.064], [0.797, 4.043, 5.458], [2.438, 3.415, 12.696], [3.434, 2.932, 5.75], [6.911, 10.22, 9.996], [5.918, 7.465, 7.227], [4.088, 4.281, 7.849], [10.306, 6.548, 5.456], [2.018, 7.965, 20.787], [8.363, 1.619, 7.8], [0.286, 5.98, 8.594], [7.923, 1.137, 12.053], [2.669, 10.062, 6.3], [7.073, 5.388, 12.331], [9.507, 0.617, 8.422], [7.537, 9.067, 9.055], [5.611, 6.534, 8.52], [2.092, 7.518, 6.286], [8.942, 9.605, 8.527], [4.738, 3.371, 6.652], [0.932, 9.701, 10.252], [9.777, 1.179, 9.913], [7.131, 2.637, 8.19], [1.788, 3.089, 7.712], [8.619, 4.933, 12.147], [5.706, 2.26, 7.423], [6.842, 6.506, 6.29], [9.0, 9.883, 17.0], [5.421, 0.993, 11.692], [0.42, 0.587, 10.886], [3.956, 7.674, 11.906], [5.131, 7.68, 10.798], [3.794, 6.314, 12.72], [3.446, 10.297, 10.664], [1.609, 2.109, 14.946], [2.583, 7.867, 11.028], [4.148, 0.092, 12.12], [10.078, 5.235, 11.514], [1.808, 2.898, 6.074], [3.081, 8.616, 6.934], [9.138, 0.196, 20.835], [2.033, 8.995, 24.562], [4.24, 9.069, 12.747], [5.533, 8.993, 24.558], [5.728, 7.884, 20.181], [0.26, 6.842, 20.37], [8.805, 7.934, 20.153], [3.784, 2.595, 24.124], [0.417, 0.295, 18.898], [3.787, 1.606, 20.42], [7.274, 10.442, 19.079], [9.026, 0.786, 14.549], [3.786, 4.065, 22.733], [7.285, 4.064, 22.742], [5.596, 4.121, 19.196], [2.042, 6.552, 24.506], [3.637, 8.242, 18.873], [0.283, 4.068, 22.745], [7.282, 2.591, 24.128], [0.33, 5.488, 18.933], [5.443, 0.177, 20.86], [9.032, 6.551, 24.513], [3.777, 6.828, 20.396], [0.317, 1.645, 20.444], [0.592, 9.273, 15.265], [5.681, 9.502, 17.088], [3.649, 0.245, 18.939], [2.037, 3.744, 24.554], [7.287, 1.338, 22.542], [5.312, 9.545, 19.069], [3.791, 6.593, 22.548], [0.276, 1.342, 22.547], [9.648, 4.121, 16.897], [5.536, 5.182, 23.03], [0.281, 9.313, 22.748], [7.286, 6.591, 22.551], [7.306, 2.919, 18.822], [3.782, 9.313, 22.741], [9.031, 3.742, 24.562], [9.104, 4.117, 19.042], [2.026, 4.212, 19.186], [3.784, 7.844, 24.134], [2.025, 9.411, 19.377], [0.283, 7.846, 24.141], [9.033, 5.183, 23.038], [2.021, 0.22, 20.937], [5.534, 1.299, 24.494], [7.283, 7.843, 24.138], [3.782, 1.338, 22.542], [9.03, 2.709, 20.595], [7.285, 9.31, 22.744], [5.535, 6.549, 24.507], [9.226, 9.609, 19.036], [0.282, 2.595, 24.132], [5.54, 2.68, 20.625], [5.534, 10.427, 23.025], [0.285, 6.594, 22.556], [9.031, 8.994, 24.566], [2.032, 10.43, 23.031], [5.531, 3.741, 24.554], [7.304, 6.641, 20.468], [3.826, 2.956, 18.68], [3.804, 5.447, 18.97], [7.27, 5.465, 18.849], [2.031, 1.303, 24.498], [9.032, 10.431, 23.032], [7.311, 1.524, 20.388], [2.036, 5.184, 23.032], [4.207, 6.161, 15.335], [9.029, 1.3, 24.505], [9.058, 5.418, 20.84], [5.545, 5.406, 20.888], [7.045, 6.961, 12.884], [8.531, 9.156, 13.011], [7.602, 8.024, 14.345], [6.164, 10.368, 14.451], [4.497, 5.064, 13.844], [1.12, 6.155, 15.465], [10.375, 0.354, 12.38], [6.991, 6.358, 15.657], [0.384, 8.295, 18.874], [2.114, 2.766, 20.654], [6.163, 0.614, 16.117], [4.429, 1.423, 16.267], [5.376, 4.323, 17.026], [3.878, 3.145, 16.637], [9.281, 7.066, 14.597], [0.421, 6.018, 12.658], [3.837, 3.46, 14.679], [10.306, 0.302, 15.943], [5.453, 6.269, 16.704], [0.611, 7.354, 14.078], [2.034, 5.474, 20.862], [0.601, 4.166, 15.722], [0.341, 2.994, 18.926]]}, "structure_after_r2SCAN": {"cell_angstrom": [10.5, 10.5, 30.0], "elements": "O Si O Si O O Si Si O Si O Si O O O O Si O O O O Si Si O O O Si O O O O O Si O O O O Si O O O O Si O O Si Si Si O O O Si O O Si O O O O O O Si Si O O O O O Si Si Si Si O O O O O Hf O Hf O Hf O O O O Hf O O O Hf O O O Hf Hf O O O O O Hf O O O Hf O O O O O Hf Hf Hf Hf Hf Hf O O Hf O O O O Hf Hf O Hf O O Hf O Hf O O O O Hf Hf Hf O O O O O O Te O Ga O O O O O Te O O Ga O O O Te Te Te O Te O", "tags": "11000111100000111010100001100110101010001001010000001100100111111111110012121112111122121221121111122122122212211212212221221212222211112212121111111111111111111111111", "positions_angstrom": [[3.421, 0.942, 13.23], [8.92, 0.254, 12.924], [5.775, 4.204, 5.695], [0.482, 7.724, 6.338], [7.397, 4.171, 7.705], [2.878, 3.777, 10.116], [6.813, 1.092, 10.852], [2.96, 2.345, 13.878], [6.252, 4.471, 13.192], [7.151, 4.893, 6.258], [1.87, 5.605, 8.574], [2.647, 4.184, 8.584], [4.549, 8.046, 6.596], [10.038, 4.964, 7.57], [6.903, 2.356, 9.807], [6.622, 5.384, 10.739], [6.258, 6.748, 9.982], [0.224, 9.252, 5.794], [7.606, 7.654, 9.83], [6.677, 8.81, 7.709], [2.482, 4.089, 16.859], [1.114, 0.074, 6.247], [10.056, 5.0, 5.939], [2.691, 8.866, 8.499], [0.391, 0.531, 7.615], [0.422, 3.8, 11.212], [1.891, 3.157, 11.218], [0.072, 7.45, 7.914], [1.223, 1.496, 5.465], [10.155, 5.976, 10.086], [1.714, 1.609, 10.878], [8.544, 4.627, 5.434], [2.47, 9.136, 10.067], [0.797, 4.043, 5.458], [2.556, 3.36, 12.663], [3.434, 2.932, 5.75], [6.918, 10.216, 10.002], [5.918, 7.465, 7.227], [4.088, 4.281, 7.849], [10.306, 6.548, 5.456], [2.454, 7.942, 20.644], [8.363, 1.619, 7.8], [0.286, 5.98, 8.594], [7.948, 1.173, 12.028], [2.669, 10.062, 6.3], [7.211, 5.332, 12.254], [9.507, 0.617, 8.422], [7.537, 9.067, 9.055], [5.611, 6.534, 8.52], [2.092, 7.518, 6.286], [8.942, 9.605, 8.527], [4.738, 3.371, 6.652], [0.962, 9.673, 10.298], [9.817, 1.176, 9.903], [7.131, 2.637, 8.19], [1.788, 3.089, 7.712], [8.74, 4.841, 12.133], [5.706, 2.26, 7.423], [6.842, 6.506, 6.29], [9.359, 9.733, 16.888], [5.435, 0.987, 11.68], [0.476, 0.599, 10.862], [3.994, 7.623, 11.895], [5.206, 7.586, 10.842], [3.797, 6.278, 12.734], [3.497, 10.239, 10.663], [1.778, 2.157, 14.962], [2.634, 7.812, 10.999], [4.202, 0.037, 12.116], [10.188, 5.201, 11.514], [1.808, 2.898, 6.074], [3.081, 8.616, 6.934], [9.562, 0.161, 20.703], [2.468, 8.967, 24.421], [4.277, 9.013, 12.74], [5.968, 8.965, 24.417], [6.175, 7.853, 20.029], [0.687, 6.816, 20.234], [9.233, 7.893, 20.026], [4.218, 2.568, 23.984], [0.821, 0.261, 18.751], [4.201, 1.579, 20.285], [7.7, 10.415, 18.944], [9.078, 0.661, 14.519], [4.221, 4.037, 22.593], [7.72, 4.036, 22.602], [6.026, 4.086, 19.056], [2.476, 6.524, 24.366], [4.078, 8.214, 18.747], [0.717, 4.04, 22.605], [7.717, 2.563, 23.988], [0.75, 5.465, 18.806], [5.878, 0.147, 20.724], [9.467, 6.523, 24.373], [4.215, 6.807, 20.256], [0.74, 1.606, 20.302], [0.879, 9.378, 15.023], [6.036, 9.523, 16.936], [4.089, 0.219, 18.812], [2.471, 3.716, 24.413], [7.722, 1.311, 22.402], [5.746, 9.52, 18.93], [4.226, 6.565, 22.407], [0.71, 1.314, 22.407], [10.045, 4.081, 16.786], [5.97, 5.154, 22.89], [0.715, 9.286, 22.608], [7.721, 6.564, 22.411], [7.724, 2.882, 18.684], [4.216, 9.285, 22.601], [9.466, 3.714, 24.421], [9.522, 4.08, 18.913], [2.434, 4.192, 19.067], [4.219, 7.816, 23.994], [2.456, 9.376, 19.228], [0.718, 7.819, 24.001], [9.468, 5.155, 22.897], [2.446, 0.186, 20.791], [5.969, 1.271, 24.353], [7.718, 7.816, 23.998], [4.217, 1.31, 22.402], [9.45, 2.671, 20.455], [7.72, 9.283, 22.603], [5.969, 6.521, 24.367], [9.65, 9.556, 18.909], [0.716, 2.567, 23.991], [5.954, 2.65, 20.477], [5.969, 10.399, 22.884], [0.72, 6.566, 22.416], [9.466, 8.967, 24.425], [2.466, 10.403, 22.89], [5.965, 3.713, 24.414], [7.732, 6.602, 20.331], [4.217, 2.934, 18.546], [4.233, 5.428, 18.844], [7.692, 5.432, 18.708], [2.466, 1.275, 24.358], [9.466, 10.403, 22.891], [7.732, 1.488, 20.248], [2.471, 5.156, 22.891], [4.512, 6.144, 15.281], [9.464, 1.272, 24.364], [9.484, 5.382, 20.706], [5.982, 5.37, 20.749], [7.23, 6.913, 12.773], [8.598, 9.164, 12.808], [7.791, 8.017, 14.187], [6.296, 10.376, 14.293], [4.637, 5.048, 13.774], [1.322, 6.302, 15.431], [10.43, 0.456, 12.367], [7.304, 6.292, 15.482], [0.814, 8.259, 18.751], [2.534, 2.738, 20.53], [6.411, 0.626, 15.934], [4.687, 1.401, 16.164], [5.753, 4.291, 16.885], [4.213, 3.14, 16.543], [9.516, 7.226, 14.484], [0.539, 5.972, 12.655], [4.024, 3.432, 14.602], [10.502, 0.29, 15.801], [5.819, 6.229, 16.58], [0.851, 7.388, 13.965], [2.462, 5.454, 20.726], [0.979, 4.23, 15.617], [0.766, 2.967, 18.802]]}, "run_times": ["melt and quench of 2 cells with the learned potential PET-MAD, 64 runs (167 atoms): 2,304 to 5,700 s each on 4 vCPUs (AMD EPYC, Intel Xeon).", "r²SCAN relaxation, 128 runs (167 atoms): 124 to 1,288 s each on 16 vCPUs (AMD EPYC, Intel Xeon).", "HSE06 single point, 3 runs (167 atoms): 437 to 602 s each on 16 vCPUs (AMD EPYC)."]}